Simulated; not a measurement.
{"material": "amorphous Hf₅₄La₂₄Al₁₁Ti₁₁ oxide", "nominal_atomic_percent": {"Al": 3.89, "Hf": 19.12, "La": 8.5, "O": 64.6, "Ti": 3.89}, "how_its_cells_were_made": "The learned potential PET-MAD-S 1.6 cooled 6 melts of about 99 atoms (starting temperature 4200 to 4500 K) at 92 to 99 K/ps, with its pressure corrected to DFT's, to 45% of their starting temperature, and then to 300 K in a few ps. VASP, in r²SCAN+rVV10 without spin, then relaxed each glass's atoms and volume at 0 K. Springs kept the hot anions from pairing. So fast a quench leaves more disorder than a real glass has, and the composition may really crystallise or unmix.", "cell": "Number 6 of 6. One cell's values scatter about the glass's.", "atoms_in_the_cell": {"Al": 3, "Hf": 19, "La": 9, "O": 64, "Ti": 4}, "structure": {"method": "A learned potential's quench, last relaxed in r²SCAN+rVV10 by our DFT code.", "cubic_cell_side_angstrom": 11.035, "positions_angstrom": {"Al": [[9.4, 6.59, 1.32], [10.88, 8.29, 10.16], [4.98, 9.24, 8.53]], "Hf": [[1.84, 3.96, 6.67], [5.88, 0.38, 2.29], [7.89, 7.45, 7.35], [4.93, 6.46, 10.57], [0.73, 10.61, 2.87], [6.69, 8.17, 2.46], [10.21, 5.52, 7.95], [8.87, 0.96, 1.47], [1.78, 6.78, 1.38], [10.06, 2.28, 4.32], [10.02, 10.16, 7.69], [9.48, 2.19, 7.24], [7.87, 9.11, 10.67], [0.26, 0.8, 10.31], [2.44, 9.85, 6.08], [2.74, 1.78, 3.78], [3.6, 8.1, 3.64], [3.07, 1.79, 0.61], [6.26, 2.25, 5.08]], "La": [[6.18, 9.97, 5.69], [4.41, 1.71, 8.34], [2.2, 7.07, 8.17], [7.57, 4.27, 10.22], [4.51, 4.83, 2.64], [0.35, 6.79, 4.56], [3.35, 9.59, 0.48], [10.95, 3.77, 1.55], [8.07, 5.17, 4.44]], "O": [[9.34, 6.37, 6.25], [10.95, 6.52, 2.14], [4.77, 1.54, 3.62], [5.47, 0.96, 6.4], [1.3, 2.61, 10.85], [10.93, 10.86, 1.07], [2.96, 3.07, 2.2], [2.47, 0.39, 2.11], [8.51, 0.05, 10.51], [4.67, 0.57, 0.68], [1.7, 5.02, 0.53], [9.23, 3.74, 8.4], [6.48, 7.82, 0.27], [7.69, 9.01, 4.0], [10.69, 1.05, 8.38], [6.13, 3.99, 4.05], [9.29, 5.1, 0.47], [10.31, 4.38, 4.03], [1.42, 8.02, 10.87], [3.81, 7.1, 1.17], [6.07, 8.41, 7.48], [8.8, 9.13, 6.3], [2.54, 2.89, 8.15], [4.99, 9.43, 2.42], [9.88, 0.44, 5.78], [5.37, 7.06, 3.55], [0.94, 4.7, 8.73], [3.85, 3.09, 10.35], [2.0, 8.84, 2.49], [0.02, 2.95, 6.23], [6.59, 2.22, 9.38], [8.45, 6.21, 8.78], [9.86, 2.09, 0.14], [8.19, 0.57, 7.72], [8.13, 6.72, 2.51], [4.12, 9.59, 4.88], [0.83, 5.75, 6.54], [9.07, 2.63, 2.64], [0.73, 9.42, 7.04], [3.52, 5.41, 6.93], [4.13, 8.19, 9.59], [10.71, 9.12, 4.07], [9.49, 8.02, 0.25], [5.82, 5.55, 8.93], [6.66, 6.11, 6.26], [6.04, 10.32, 9.47], [3.26, 5.67, 9.72], [2.35, 7.96, 5.39], [0.69, 1.88, 3.25], [7.49, 9.99, 1.53], [7.07, 0.6, 4.13], [1.85, 0.12, 4.72], [2.82, 3.2, 5.14], [8.28, 2.78, 5.55], [2.29, 0.34, 10.33], [5.62, 3.45, 6.84], [7.02, 1.63, 1.33], [10.95, 7.2, 8.79], [5.77, 5.08, 0.69], [10.85, 9.91, 9.57], [9.71, 0.26, 3.28], [2.5, 6.28, 3.3], [3.74, 10.13, 7.63], [8.54, 8.95, 8.78]], "Ti": [[7.31, 0.63, 9.29], [2.25, 4.09, 9.91], [5.34, 5.18, 7.17], [9.23, 10.0, 4.59]]}}, "density": {"method": "The volume that VASP's r²SCAN+rVV10 gave after the learned potential's quench.", "known_error": "It was 4% from the measured density (root mean square) in 45 oxide glasses and dense films.", "g_per_cm3": 7.34}, "thermal_conductivity": {"method": "Calculated by the harmonic theory of Allen and Feldman, in r²SCAN+rVV10 without spin, by our plane-wave PAW DFT code. That relaxed the cell's atoms again at its volume, to 0.003 eV/Å, and found its force constants by perturbation theory, at 500 eV and Γ. They were interpolated to 4×4×4 wavevectors, with the long-ranged forces of the Born charges. A mode's diffusivity sums its couplings to the others by the heat flux, and we gave that sum's delta function a Gaussian's standard deviation of 1.1 meV, which is four spacings of the lower half of the modes. The modes have Bose–Einstein statistics, and the structure is frozen at every temperature. Anharmonicity, the long free paths of sound waves, any electrons' heat and a film's interfaces are left out.", "known_error": "It usually reads low, and it failed its check on films. For about 55 bulk oxide glasses at room temperature, it gave a median 0.8 of the measured value, and 0.65 to 1.1 for eight in ten. About a quarter of those were measured as diffusivities, which we multiplied by our own heat capacities. For 19 oxide and nitride films the median was 0.8 too, but that range was 0.5 to 1.6, and it predicted the changes between one laboratory's films no better than assuming none. In–Zn and In–Ga–Zn oxides read 0.45 to 0.75, and no oxide of Hf or Zr could be checked. Other temperatures are nearly unchecked, and the cold values can be much lower still, as Si₃N₄'s was at 100 K.", "at_300_k_w_per_m_k": 0.785, "along_x_y_and_z_at_300_k_w_per_m_k": [0.835, 0.741, 0.78], "by_temperature_w_per_m_k": {"100 K": 0.397, "150 K": 0.541, "200 K": 0.65, "250 K": 0.729, "300 K": 0.785, "400 K": 0.857, "500 K": 0.896, "600 K": 0.92}}, "dielectric_response": {"method": "Perturbation theory in r²SCAN+rVV10 by our DFT code, on a shifted 2×2×2 mesh, with the ions' part from the harmonic modes at Γ. One soft mode can dominate that part in a cell.", "known_error": "These weren't themselves checked against measurements. In 356 oxide cells both constants were a median 2% above those of a method in VASP, whose static constant erred by about 25% against measured oxides. That one was 1.6 to 1.8 times too high for five of nine films with much La or Zr, and only 0.4 to 0.6 of the four highest measured constants, those of Nb₂O₅, SrTa₂O₆, LaLuO₃ and a bismuth borate.", "electronic_dielectric_constant": 4.18, "static_dielectric_constant": 19.9, "mean_born_charges_e": {"Al": 2.93, "Hf": 4.89, "La": 4.26, "O": -2.47, "Ti": 4.49}}, "run_times": ["r²SCAN+rVV10 relaxation, perturbation theory with a field and Allen–Feldman sums in our DFT code (99 atoms): 840 s on 16 vCPUs (AMD EPYC)."]}